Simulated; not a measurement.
{"formula": "Cr2P5O16", "space_group": "P2/c", "property": "surface energy and band edges", "of": {"face": "(1 0 0)", "termination": "half a plane of O, with half a plane of O at 0.61 Å and O at 1.10 Å beneath it as cut"}, "method": {"name": "r²SCAN on a slab, with HSE06 for the band edges that are marked so", "program": "dft", "known_error": "Magnets with a gap are untested, and on ten faces of other crystals ionisation energies were on average 0.8 eV too low in r²SCAN and 0.4 eV off in HSE06, and up to 1.7 and 1.1 too low."}, "notes": ["The slab was started in the crystal's magnetic order, and no other was tried at the face.", "The moments are sizes, for each element's outermost atoms, however deep those lie. Each is within a sphere whose radius is about 0.4 of its atom's shortest bond, so a change in that bond at the face changes the value by that alone.", "The cut isn't flat, but goes round some atoms.", "The cut breaks 6.4 Cr–O (1.94 Å) bonds per nm², for the two new faces together.", "The slab's atoms weren't shaken in DFT, so any distortion that orders the orbitals at the face may have been missed. In our tests with a U on six faces whose ions have a choice of orbitals, shaking lowered two surface energies, by 12 and 23%.", "The slab is bare and stoichiometric. A learned potential (PET-OMat) chose its cut and starting positions, from which r²SCAN relaxed it, with its middle held. A reconstruction may have been missed.", "The remaining notes are on the crystal's structure and ground state.", "r²SCAN can choose the wrong magnetic order, or give one to a crystal that really has none."], "caution": "Some of these results are doubtful; see the notes after them.", "values": {"surface_energy_J_per_m2": 0.88, "ionisation_energy_eV": 8.06, "electron_affinity_eV": 7.92, "ionisation_energy_hse06_eV": 9.17, "electron_affinity_hse06_eV": 8.56, "gap_at_face_eV": 0.14, "tensile_surface_stress_averaged_over_directions_N_per_m": -0.1, "outer_atoms_move_out_from_slab_middle_A": {"O": -0.03}, "moment_within_spheres_of_topmost_atoms_μB": {"Cr": 2.22}, "their_moment_within_spheres_in_the_crystal_μB": {"Cr": 2.07}}, "structure": {"cell": {"a": 4.969, "b": 6.66, "c": 18.634, "beta": 90.81}, "sites": [["Cr", "4g", 0.2456, 0.1808, 0.4071], ["P", "2e", 0, 0.2612, 0.25], ["P", "4g", 0.2438, 0.1246, 0.5762], ["P", "4g", 0.2642, 0.4601, 0.1308], ["O", "4g", 0.0461, 0.05, 0.9291], ["O", "4g", 0.0662, 0.3576, 0.0821], ["O", "4g", 0.1489, 0.1429, 0.3056], ["O", "4g", 0.2048, 0.4108, 0.2129], ["O", "4g", 0.2231, 0.3065, 0.6327], ["O", "4g", 0.3363, 0.2145, 0.5061], ["O", "4g", 0.4345, 0.0226, 0.111], ["O", "4g", 0.4429, 0.4207, 0.3818]], "relaxed_in": "r²SCAN", "starting_structure": "a calculated one from the Materials Project", "slab": {"atoms": 230, "thickness_A": 24.8, "surface_cell": {"a": 6.66, "b": 18.63, "gamma": 90.0}}}, "ground_state": {"method": "r²SCAN", "program": "dft", "energy_above_hull_meV_per_atom": 1, "magnetic_order": "ferromagnetic", "kind_of_order_is_decided_in_this_method": false}, "notes_on_the_results": {"notes": ["In r²SCAN+U (U = 1 eV on Cr) the crystal has a gap of 0.20 eV. Here it's relaxed and cut without the U, which our slabs keep only for closed shells, or for magnets with a clear gap. The slab's d or f electrons may still have settled in other orbitals than the crystal's, which isn't checked directly.", "The remaining notes are on the crystal's structure and ground state.", "The magnetic order is undecided, since the lowest states are too close to rank with confidence.", "Without a U, the gap in r²SCAN of a compound with moments on an open d shell can be several times too narrow."]}, "run_times": {"this_property": ["The learned potential PET-OMat, first guess at the structure, which DFT may not use (46 atoms): 14 s on 4 vCPUs (AMD EPYC).", "The learned potential PET-OMat, screening and relaxations of candidate slabs, 5 runs: from 8 s (at most 96 atoms) to 15 min (at most 200 atoms, 9 faces) on 16 vCPUs (Intel Xeon), summing to 29 min.", "r²SCAN relaxation in a fixed cell, 9 runs (spin-polarised, cell with vacuum): from 46 s (46 atoms, 20 k-points, 8 steps) to 11 min (138 atoms, 8 k-points, 9 steps) on 16 vCPUs, summing to 44 min.", "r²SCAN relaxation in a fixed cell (230 atoms, 12 k-points, spin-polarised, cell with vacuum, 5 steps): 10 min on 32 vCPUs (Intel Xeon).", "r²SCAN single point, 11 runs (spin-polarised): from 49 s (92 atoms, 12 k-points, cell with vacuum) to 20 min (230 atoms, 27 k-points, cell with vacuum) on 16 vCPUs, summing to 71 min.", "r²SCAN single point (46 atoms, 396 k-points, spin-polarised): 97 s on 16 vCPUs (AMD EPYC).", "r²SCAN single point, 2 runs (46 atoms, spin-polarised): 4 s (72 k-points) and 7 s (378 k-points) on one H100 GPU.", "HSE06 single point with band energies, 2 runs (46 atoms, 18 k-points, bands at 2 k-points, spin-polarised): 1.8 to 2.1 min each on 32 vCPUs (Intel Xeon).", "PBEsol+U single point, 2 runs (46 atoms, 9 k-points, spin-polarised): 12 to 28 s each on 4 vCPUs.", "PBEsol+U search for the lowest filling of the orbitals (46 atoms, 9 k-points, spin-polarised, light settings): 6.2 min on 4 vCPUs (AMD EPYC 9R45).", "HSE06 single point with band energies (46 atoms, 18 k-points, bands at 5 k-points, spin-polarised): 2.8 min on 32 vCPUs (Intel Xeon).", "r²SCAN single point with band energies, 4 runs (spin-polarised): from 29 s (46 atoms, 18 k-points, bands at 1 k-point) to 8.5 min (230 atoms, 27 k-points, bands at 10 k-points, cell with vacuum) on 16 vCPUs, summing to 18 min.", "HSE06 single point, 2 runs (spin-polarised, cell with vacuum): 9.3 min (46 atoms, 20 k-points) and 49 min (92 atoms, 10 k-points) on 16 vCPUs (Intel Xeon).", "HSE06 single point (138 atoms, 8 k-points, spin-polarised, cell with vacuum): 57 min on 32 vCPUs (Intel Xeon).", "Together these used 99 vCPU-hours and 11 s of an H100.", "These runs were for 4 cuts of its faces together."]}}